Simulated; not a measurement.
{"formula": "Ni6SnSe2", "space_group": "I4mm", "property": "a calculation that gave no result", "of": {"calculation": "magnetocrystalline anisotropy", "settings": {"functional": "r2SCAN", "self-consistent": false}}, "method": {"name": "magnetocrystalline anisotropy, for the crystal as relaxed in r²SCAN", "program": "dft"}, "caution": "The crystal's structure or ground state is in some doubt; see the notes after the results.", "structure": {"cell": {"a": 3.666, "c": 18.564}, "sites": [["Ni", "2a", 0, 0, 0], ["Ni", "2a", 0, 0, 0.2988], ["Ni", "4b", 0, 0.5, 0.0999], ["Ni", "4b", 0, 0.5, 0.3987], ["Sn", "2a", 0, 0, 0.4986], ["Se", "2a", 0, 0, 0.176], ["Se", "2a", 0, 0, 0.8156]], "relaxed_in": "r²SCAN", "starting_structure": "a calculated one from the Materials Project"}, "ground_state": {"method": "r²SCAN", "program": "dft", "energy_above_hull_meV_per_atom": 48, "magnetic_order": "ferrimagnetic", "kind_of_order_is_decided_in_this_method": false}, "notes_on_the_results": {"notes": ["The anisotropy is not settled, since the spins' response to spin–orbit coupling comes out unstable. An unstable response may be the method's fault, or the calculated collinear order may be no minimum.", "The remaining notes are on the crystal's structure and ground state.", "The magnetic order is undecided, since the lowest states are too close to rank with confidence. DFT often gives a metal weak moments that the real one lacks, so this one's may not be real."]}, "run_times": {"this_calculation": ["r²SCAN single point with force-theorem magnetic anisotropy, stopped by an error, 2 runs (18 atoms, 200 k-points, spin-polarised): 5.9 to 10 min each on 16 vCPUs.", "r²SCAN single point with force-theorem magnetic anisotropy, stopped by an error (18 atoms, 200 k-points, spin-polarised): 7.0 min on 32 vCPUs (AMD EPYC).", "Together these used 8.0 vCPU-hours."]}}